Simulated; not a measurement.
{"formula": "Ba3CaS4", "space_group": "Cmmm", "property": "Bader charges", "method": {"name": "r²SCAN+rVV10, with Bader's analysis of the density", "program": "our DFT code", "known_error": "In our tests on over 100 crystals, our DFT code's and VASP's mean charges of an element differed by 0.01 e in the median, and by about 0.3 e at most, in perchlorates, where our DFT code's match a calculation with all the electrons."}, "notes": ["A Bader charge is not an oxidation state: in a salt it's usually smaller, and in an alloy it also counts how the atoms share the space.", "Our own script averages the atoms' charges, and gives any maximum of the density on a bond between two like atoms of a non-metal or metalloid to those atoms.", "The remaining notes are on the crystal's structure and ground state.", "The gap in r²SCAN+rVV10 is typically 20 to 30% too narrow, by our tests."], "values": {"mean_charges_e": {"Ba": 1.45, "Ca": 1.56, "S": -1.48}, "mean_basin_volumes_Å3": {"Ba": 26.9, "Ca": 15.0, "S": 36.5}}, "structure": {"cell": {"a": 8.818, "b": 12.45, "c": 4.403}, "sites": [["Ba", "2a", 0, 0, 0], ["Ba", "4f", 0.25, 0.25, 0.5], ["Ca", "2b", 0.5, 0, 0], ["S", "4h", 0.2669, 0, 0.5], ["S", "4i", 0, 0.2598, 0]], "relaxed_in": "r²SCAN+rVV10", "starting_structure": "a calculated one from the Alexandria database"}, "ground_state": {"method": "r²SCAN+rVV10", "program": "our DFT code", "energy_above_hull_meV_per_atom": 56, "magnetic_order": "none"}, "run_times": {"this_property": ["Our DFT code, r²SCAN+rVV10 single point with Bader charges (8 atoms, 144 k-points): 14 s on 4 vCPUs (AMD EPYC)."]}}